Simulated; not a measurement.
{"formula": "OsS2", "space_group": "Pa-3", "property": "each d shell's own U and V, and the gap and moments with them", "method": {"name": "linear response for U and V, starting from the crystal as relaxed in r²SCAN", "program": "dft", "settings": {"element": "Os"}, "run_in": "PBEsol+U+V", "as_run": ["The DFT code calculated U and V by linear response in PBEsol, without spin and with no atom moved, and repeated that until they were self-consistent."], "by_quantity": ["band gap: PBEsol with its own U and V"], "in_general": "U, the repulsion within a d shell, and V, that with the ligands' p shells, come from their occupations' response to shifted levels, self-consistently in PBEsol, on the ground state's structure and magnetic order. A U belongs to its functional and orbitals, here the 2+ ions'. Gaps missed measured ones by 0.7 eV on average. A 3d oxide's valence top can be falsely O p, as in LiCoO₂. The DFT code calculates the states, their responses and each U and V. Our own scripts take means, gaps and orbitals' shares from its outputs, and the middle of any V that it gives only as a range.", "caveats": ["U and V are calculated, but the orbitals on which they act were chosen here partly for giving gaps nearer to some measured ones, perhaps including this crystal's."]}, "notes": ["The DFT code calculated U and V by linear response in PBEsol, without spin and with no atom moved, and repeated that until they were self-consistent."], "structure": {"cell": {"a": 5.638}, "sites": [["Os", "4a", 0, 0, 0], ["S", "8c", 0.385, 0.385, 0.385]], "relaxed_in": "r²SCAN", "starting_structure": "a measured one from the Crystallography Open Database"}, "values": {"mean_U_by_linear_response_in_eV": 4.84, "mean_V_to_the_ligands_by_linear_response_in_eV": 0.46, "band_gap_by_PBEsol+U+V_in_eV": 0.9, "largest_moment_of_an_atom_by_PBEsol+U+V_in_μB": 0, "d_share_of_the_valence-band_top_by_PBEsol+U+V_in_%": 50}, "notes_on_the_results": {"notes": ["U: Os 4.84 eV. V: Os–S 0.46 eV at 2.36 Å.", "Raising the d levels of one Os atom drives electrons out of its shell at 0.408 per eV with the potential held, and at 0.144 once the other electrons have responded. U is roughly the difference of those two rates' reciprocals.", "Occupations of the natural d orbitals, out of 1: Os, 7.00 electrons, 0.91, 0.86 × 2, 0.43 × 2 of each spin.", "Band gap: U and V give 0.90 eV, the same U alone gives 0.92 eV, and plain PBEsol gives none.", "Within 0.3 eV of the k-mesh's band edges, the valence band is 50% Os d and 43% S p, and the conduction band 88% S p. Here d is counted on the 2+ ions' orbitals."]}, "run_times": {"this_calculation": ["PBEsol+U+V self-consistent Hubbard parameters by DFPT with ground states and bands (12 atoms, 2×2×2 k-mesh, 4-point q-mesh): 1.9 min on 4 vCPUs (Intel Xeon)."]}}